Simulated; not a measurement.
{"formula": "KGaH3BP2O10", "space_group": "C2/c", "property": "lattice thermal conductivity", "of": {"temperature_K": 300}, "method": {"name": "harmonic phonons by finite displacements in r²SCAN", "program": "Our DFT code for the forces and phonopy 4.13 for the interpolation, with our own scripts for the force constants and sums", "known_error": "In our tests of r²SCAN, 11 of 136 crystals with a measured structure had an imaginary mode, and in 7 crystals whose lowest mode was at 20i to 73i cm⁻¹, VASP's lay within 9 cm⁻¹ of it."}, "notes": ["The remaining notes are on the crystal's structure and ground state.", "The gap in r²SCAN is typically 20 to 30% too narrow, by our tests."], "caution": "Some of these results are doubtful; see the notes after them.", "values": {"conductivity_W_per_m_K": null}, "structure": {"cell": {"a": 10.845, "b": 8.169, "c": 9.292, "beta": 116.41}, "sites": [["K", "4e", 0, 0.1313, 0.25], ["Ga", "4c", 0.25, 0.25, 0], ["H", "4d", 0.25, 0.25, 0.5], ["H", "8f", -0.0055, 0.3064, 0.9235], ["B", "4e", 0, 0.5432, 0.25], ["P", "8f", 0.2356, 0.0659, 0.6862], ["O", "8f", 0.063, 0.3559, 0.8966], ["O", "8f", 0.1044, 0.4357, 0.2424], ["O", "8f", 0.1778, 0.0987, 0.1053], ["O", "8f", 0.1812, 0.2085, 0.5651], ["O", "8f", 0.1938, 0.0948, 0.82]], "relaxed_in": "r²SCAN", "starting_structure": "a measured one from the Crystallography Open Database"}, "ground_state": {"method": "r²SCAN", "program": "our DFT code", "energy_above_hull_meV_per_atom": 0, "magnetic_order": "none"}, "notes_on_the_results": {"notes": ["No conductivity was calculated, since the Boltzmann equation needs every phonon to be real.", "There are imaginary modes at 6 of the 6 wavevectors that were calculated. The lowest calculated mode is 478i cm⁻¹ at Γ. It has 58% of its kinetic energy on H, 23% on P and 13% on O. H moves furthest. So the crystal would distort at 0 K, unless zero-point motion prevents it. Heat can make such a structure stable, which harmonic phonons can't show."]}, "run_times": {"this_property": ["Our DFT code, r²SCAN single point, 257 runs: from 11 s (36 atoms, 4×4×4 k-mesh) to 54 s (72 atoms, 32 k-points) on 16 vCPUs, summing to 1.8 h.", "Our DFT code, r²SCAN DFPT permittivity and Born charges with their ground state (36 atoms, 32 k-points, further k-points of its own for the field's response): 26 s on 16 vCPUs (AMD EPYC).", "phonopy, phonon spectrum and thermal properties from given force constants (36 atoms): 46 s on 4 vCPUs (Intel Xeon).", "phonopy, phonon density of states from given force constants (36 atoms): 11 s on 4 vCPUs (Intel Xeon).", "Together these used 30 vCPU-hours."]}}